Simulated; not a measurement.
{"formula": "CrO(PO4)", "space_group": "P-1", "property": "Bader charges", "method": {"name": "r²SCAN+U (U = 1 eV on Cr), with Bader's analysis of the density", "program": "our DFT code", "known_error": "In our tests on over 100 crystals, our DFT code's and VASP's mean charges of an element differed by 0.01 e in the median, and by about 0.3 e at most, in perchlorates, where our DFT code's match a calculation with all the electrons."}, "notes": ["Sites are numbered by element in the order of the structure's list, and are given only where an element's atoms differ by 0.05 e or more.", "A Bader charge is not an oxidation state: in a salt it's usually smaller, and in an alloy it also counts how the atoms share the space.", "Our own script averages the atoms' charges, and gives any maximum of the density on a bond between two like atoms of a non-metal or metalloid to those atoms.", "The remaining notes are on the crystal's structure and ground state.", "In our tests on oxides, the gap in r²SCAN with a U missed measured ones by 0.5 eV on average, and was about as often too wide as too narrow.", "r²SCAN+U can choose the wrong magnetic order, or give one to a crystal that really has none."], "caution": "The crystal's structure or ground state is in some doubt; see the notes after the results.", "structure": {"cell": {"a": 6.898, "b": 7.202, "c": 7.195, "alpha": 86.93, "beta": 67.88, "gamma": 90.01}, "sites": [["Cr", "2i", 0.1893, 0.2799, 0.0438], ["Cr", "2i", 0.3021, 0.7838, 0.4415], ["P", "2i", 0.0394, 0.0901, 0.732], ["P", "2i", 0.4682, 0.4089, 0.264], ["O", "2i", -0.0054, 0.3621, 0.2009], ["O", "2i", 0.0428, 0.8196, 0.4213], ["O", "2i", 0.1169, 0.2502, 0.8213], ["O", "2i", 0.1371, 0.0248, 0.1043], ["O", "2i", 0.2276, 0.9674, 0.6299], ["O", "2i", 0.2896, 0.545, 0.3593], ["O", "2i", 0.3441, 0.4913, 0.8987], ["O", "2i", 0.3785, 0.2577, 0.172], ["O", "2i", 0.4596, 0.8806, 0.2482], ["O", "2i", 0.4692, 0.6897, 0.5755]], "relaxed_in": "r²SCAN+U (U = 1 eV on Cr)", "starting_structure": "a calculated one from the Alexandria database"}, "values": {"mean_charges_e": {"Cr": 2.22, "P": 3.9, "O": -1.22}, "charges_of_unlike_sites_e": {"O1": -0.56, "O2": -1.39, "O3": -1.37, "O4": -1.39, "O5": -1.39, "O6": -1.37, "O7": -1.42, "O8": -1.36, "O9": -0.55, "O10": -1.41}, "mean_basin_volumes_Å3": {"Cr": 6.8, "P": 2.7, "O": 14.6}}, "ground_state": {"method": "r²SCAN+U", "program": "our DFT code", "energy_above_hull_meV_per_atom": 35, "magnetic_order": "antiferromagnetic"}, "notes_on_the_results": {"notes": ["The remaining notes are on the crystal's structure and ground state.", "Another structure of this formula, one from the Materials Project in space group P4/n, lies 8 meV per atom below the crystal."]}, "run_times": {"this_property": ["Our DFT code, r²SCAN+U single point with Bader charges (56 atoms, 72 k-points, spin-polarised): 3.9 min on 16 vCPUs (AMD EPYC)."]}}